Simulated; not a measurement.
{"material": "amorphous In₇₀Zn₃₀ oxide", "family": "amorphous oxide semiconductors", "design": {"base": "In", "second": "Zn", "second_percent": 30, "third": null, "third_percent": 0, "fourth": null, "fourth_percent": 0}, "nominal_atomic_percent": {"In": 29.79, "O": 57.45, "Zn": 12.77}, "method": "The learned potential PET-MAD-S 1.6 cooled 6 melts of about 101 atoms (starting temperature 3000 to 3400 K) at 66 to 640 K/ps, with its pressure corrected to DFT's, to 45% of their starting temperature, and then to 300 K in a few ps. r²SCAN+rVV10 then relaxed each glass's atoms and volume at 0 K. Springs kept the hot anions from pairing. So fast a quench leaves more disorder than a real glass has, and the composition may really crystallise or unmix. VASP then calculated the cells in r²SCAN+rVV10 at one k-point, without spin. A cell counts as relaxed if no force is over 0.15 eV/Å. A learned potential proposes how the ions follow a strain or a field, and directions in which it slides are pinned. That can leave one cell's modulus a fifth too high. The moduli are Voigt's averages, an upper bound. Neighbours are counted within 1.32 times the cation's usual distance to its three nearest anions, and their means are over the cations. The mean bond length averages each kind of bond's median. The formation energy is from the elements' crystals and molecules, whose runs had their own cutoff and k-meshes, with no correction. The electrons' responses are plain r²SCAN's. ε∞ is from our DFT code, by perturbation theory on a 3×3×3 mesh, with the cells as VASP had relaxed them. The ions' part of κ is VASP's, with Born charges from a finite field at one k-point. The spectrum is VASP's, of independent electrons on a 3×3×3 mesh, with the empty bands raised by HSE06's shift. Tauc's line is fitted where α is 30,000 to 200,000 per cm, and no gap is given where it ends well below the cells' lowest transitions. The index is at 633 nm, from our DFT code's ε∞, with that spectrum's dispersion.", "check_against_measurements": {"summary": "Against measurements on dense films and bulk glasses of oxides and oxynitrides, this method's mean error, and its root-mean-square error in a change, were: density 1% low and 5% (45 cases); Young's modulus 18% low and 21% (29 cases); index 1% high and 3% (34 cases); dielectric constant κ 3% low and 37% (76 cases); Tauc gap 13% low and 23% (31 cases, and 1 with no value). Over amorphous materials of all sorts, they were 1% high and 2% for 50 bond lengths, and 1% high and 13% for 53 coordination numbers. No formation energy or thermal conductivity was compared. Those cases had ε∞ from VASP's finite field at one k-point, so the index and κ with our DFT code's ε∞ haven't been compared with measurements.", "properties": {"density": {"bar": "met", "least_change_taken_as_resolved": "12%"}, "Young's modulus": {"bar": "missed, with an error in a change of 21% (23% among films), against a bar of 11% and 64% for predicting no change", "least_change_taken_as_resolved": "26%"}, "refractive index": {"bar": "missed, with an error in a change of 4.1% among films, against a bar of 3.5% and 19% for predicting no change", "least_change_taken_as_resolved": "7%"}, "dielectric constant κ": {"bar": "missed, with an error in a change of 37% (45% among films), against a bar of 15% and 90% for predicting no change", "least_change_taken_as_resolved": "57%"}, "mean bond length": {"bar": "missed, with an error in a change of 2.7% among films, against a bar of 2% and 22% for predicting no change", "least_change_taken_as_resolved": "4%"}, "mean coordination number": {"bar": "missed, with an error in a change of 13% (15% among films), against a bar of 10% and 69% for predicting no change", "least_change_taken_as_resolved": "17%"}}}, "density_g_per_cm3": {"mean": 6.663, "standard_error": 0.034, "cells": 6}, "youngs_modulus_gpa": {"mean": 107.531, "standard_error": 3.932, "cells": 6}, "refractive_index": {"mean": 2.244, "standard_error": 0.009, "cells": 4}, "static_dielectric_constant": {"mean": 16.019, "standard_error": 0.291, "cells": 4}, "mean_coordination": {"mean": 5.233, "standard_error": 0.042, "cells": 6}, "mean_bond_length_angstrom": {"mean": 2.117, "standard_error": 0.004, "cells": 6}, "formation_energy_ev_per_atom": {"mean": -1.716, "standard_error": 0.007, "cells": 6}, "reuss_lower_bound_on_youngs_modulus_gpa": 93.178, "neighbours": {"In": {"O": {"number": 5.628, "median_distance_angstrom": 2.16}}, "O": {"In": {"number": 2.919, "median_distance_angstrom": 2.16}, "Zn": {"number": 0.957, "median_distance_angstrom": 1.989}}, "Zn": {"O": {"number": 4.312, "median_distance_angstrom": 1.989}}}, "notes_on_the_results": {"remarks": ["3 of the 6 melts showed Bragg peaks at first, and ended amorphous only when cooled again, faster.", "HSE06's highest filled and lowest empty levels at Γ, which may be a defect's, lie 1.99, 1.91, 2.04, 2.00 eV apart in the cells. It puts the six levels on each side of the gap 1.13 eV further apart, on average, than r²SCAN does.", "No Tauc gap is given, since the fitted line ends below the cells' lowest transitions.", "The cells' own indices are 2.239, 2.269, 2.237, 2.230, and those cells' mean density is 6.658 g/cm³.", "These cells' mean spectrum absorbs at the index's wavelength (α is about 3,000 cm⁻¹), so that figure is the real part."]}, "run_times": ["melt and quench on the learned potential PET-MAD-S 1.6 (99 atoms): 3,700 s on 16 vCPUs (AMD EPYC).", "r²SCAN response to a field in our DFT code, 4 runs (101 atoms): 30 to 34 s each on one H100."]}